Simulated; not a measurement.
{"formula": "Cu3TiBr2F6", "space_group": "C2/m", "property": "band gap", "method": {"name": "HSE06, without phonons or spin–orbit coupling", "program": "dft", "known_error": "In our tests on 44 magnetic insulators of 3d metals, HSE06 missed the measured gap, mostly an edge of absorption, by 0.7 eV on average, and was usually too wide."}, "notes": ["The least direct gap is taken within one spin.", "Coordinates of k are in the reciprocal axes of the conventional cell.", "The remaining notes are on the crystal's structure and ground state.", "r²SCAN binds monovalent Cu in halides too weakly against divalent Cu and the metal, by 0.3 to 0.5 eV for each Cu atom in our tests against measurement. So it makes the real CuCl, CuBr and CuI unstable, and halides with less Cu too stable.", "r²SCAN+U can choose the wrong magnetic order, or give one to a crystal that really has none."], "caution": "The crystal's structure or ground state is in some doubt; see the notes after the results.", "structure": {"cell": {"a": 15.84, "b": 5.407, "c": 5.224, "beta": 100.9}, "sites": [["Cu", "2a", 0, 0, 0], ["Cu", "4f", 0.25, 0.25, 0.5], ["Ti", "2d", 0, 0.5, 0.5], ["Br", "4i", 0.1867, 0, 0.1661], ["F", "4i", 0.3858, 0, 0.5301], ["F", "8j", 0.0237, 0.2519, 0.7595]], "relaxed_in": "r²SCAN+U (U = 1.4 eV on Ti)", "starting_structure": "a calculated one from the Alexandria database"}, "values": {"band_gap_eV": 0.4, "gap_type": "indirect", "valence_top_at": "zone-boundary point k = (1, 0, −0.5)", "conduction_bottom_at": "zone-boundary point k = (1, 0, 0)", "least_direct_gap_eV": 0.62, "least_direct_gap_at": "zone-boundary point k = (1, 0, 0)", "sizes_of_the_largest_moments_within_atomic_spheres_μB": {"Cu": 0.85}}, "ground_state": {"method": "r²SCAN+U", "program": "dft", "energy_above_hull_meV_per_atom": 53, "band_gap_eV": 0.0, "magnetic_order": "ferromagnetic", "kind_of_order_is_decided_in_this_method": false}, "notes_on_the_results": {"notes": ["Both edges belong to the minority spin.", "The remaining notes are on the crystal's structure and ground state.", "The magnetic order is undecided, since the lowest states are too close to rank with confidence.", "The ground state's Fermi level lies about 0.3 eV below a gap of about 1.3 eV, with 1 hole between them for every 12 atoms.", "The crystal comes out as a metal with its U, which suits insulators: a U favours moments, and an order of charges or orbitals that would open a gap can be missed."]}, "run_times": {"this_property": ["HSE06 single point with band energies, 3 runs (12 atoms, 75 k-points, spin-polarised): from 83 s (bands at 5 k-points) to 2.7 min (bands at 14 k-points) on 16 vCPUs (Intel Xeon), summing to 5.9 min.", "PBEsol+U single point, 2 runs (12 atoms, 15 k-points, spin-polarised): 12 to 16 s each on 4 vCPUs (Intel Xeon).", "PBEsol+U search for the lowest filling of the orbitals (12 atoms, 15 k-points, spin-polarised, light settings): 47 s on 4 vCPUs (Intel Xeon).", "Together these used 99 vCPU-minutes."]}}